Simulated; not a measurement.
{"formula": "Ta5Fe6Al", "space_group": "Immm", "property": "orbital make-up of the electronic states", "method": {"name": "r²SCAN, with Löwdin's projections of the states", "program": "our DFT code", "known_error": "In our tests on 61 crystals, our DFT code and VASP agreed within 0.05 eV on a centre and 1 point on a share nine times in ten, but another choice of orbitals often changes a share by 10 to 60% of itself, and typically moves a centre by 0.1 eV, or by 0.3 for an early metal's d and 0.7 for a metal's p."}, "notes": ["Our DFT code projects the states on free atoms' orbitals, made orthogonal by Löwdin's method, and our own script averages over energy, so counts and shares are approximate.", "A shell's centre is the mean energy of the middle 80% of its filled states, over all its element's atoms, and its marks are the means around their 10% and 90% points. Its count includes its share of the bonds, so a formally empty shell has one too.", "Energies are from the Fermi level, and states are counted down to −12 eV, or −17 for Ta 5d and Al 3p. A shell may have gaps between its marks, so its centre is a mean and needn't be a level. Weight in a distant band can pull a mark far out, and the centre too.", "Densities of states are of both spins, and are converged to about 5%, except beside narrow peaks and in dips. Those at the Fermi level are averaged over about 0.1 eV, so beside a steep edge they take in its tail.", "The rest of the states lies in shells that aren't named, such as most elements' outer s, or in no orbital, as between the atoms. Most metals' empty p shells aren't projected on, so their neighbours' counts and shares take in part of that weight.", "These states are calculated without spin–orbit coupling, which would split Ta 5d.", "The remaining notes are on the crystal's structure and ground state.", "r²SCAN puts the magnetic metals Cr, Fe and Co too low in energy beside many of their compounds, so one that has been made can seem unstable, most of all where that element is among its competing phases.", "r²SCAN can give a metal moments that are too large, or that the real one lacks, and can choose the wrong order."], "values": {"filled_shells": {"Ta 5d": {"electrons_per_atom": 4.0, "centre_eV": -2.92, "lower_mark_eV": -4.9, "upper_mark_eV": -1.0}, "Fe 3d": {"electrons_per_atom": 6.9, "centre_eV": -2.19, "lower_mark_eV": -4.0, "upper_mark_eV": -0.8}, "Al 3p": {"electrons_per_atom": 2.6, "centre_eV": -3.57, "lower_mark_eV": -6.3, "upper_mark_eV": -0.9}}, "states_at_the_fermi_level_per_eV_per_atom": 0.62, "mean_states_per_eV_per_atom_in_ranges_from_the_fermi_level": {"−1.5 to 0 eV": 0.95, "−0.3 to 0 eV": 0.57, "0 to 0.3 eV": 0.7, "0 to 1.5 eV": 0.66}, "shares_at_the_fermi_level_percent": {"Fe 3d": 42, "Ta 5d": 40, "Al 3p": 4, "the rest": 14}, "states_at_the_fermi_level_per_eV_per_atom_of_its_element": {"Ta 5d": 0.59, "Fe 3d": 0.52, "Al 3p": 0.32}}, "structure": {"cell": {"a": 4.317, "b": 5.946, "c": 13.026}, "sites": [["Ta", "2a", 0, 0, 0], ["Ta", "4i", 0, 0, 0.3383], ["Ta", "4j", 0.5, 0, 0.1678], ["Fe", "4h", 0, 0.252, 0.5], ["Fe", "8l", 0, 0.2497, 0.1663], ["Al", "2d", 0.5, 0, 0.5]], "relaxed_in": "r²SCAN", "starting_structure": "a guess, made by putting other elements into a known structure and scaling its cell"}, "ground_state": {"method": "r²SCAN", "program": "our DFT code", "energy_above_hull_meV_per_atom": 64, "magnetic_order": "antiferromagnetic"}, "notes_on_the_results": {"notes": ["Within 1.5 eV of the Fermi level the density of states, per eV and atom and averaged over about 0.1 eV, is highest (1.55) at −1.35 eV. Within 1.5 eV of the Fermi level it is lowest (0.43) at +1.05 eV."]}, "run_times": {"this_property": ["Our DFT code, r²SCAN single point with density of states (24 atoms, 144 k-points, 825-point k-mesh for the density of states, spin-polarised): 4.5 min on 16 vCPUs (Intel Xeon)."]}}